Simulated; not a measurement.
{"formula": "La3CuSiSe7", "space_group": "P6_3", "property": "point defect", "of": {"defect": "Si vacancy"}, "method": {"name": "HSE06 supercell at one k-point, with the atoms held where r²SCAN+rVV10 left them after a search in PBEsol, and corrected for its size", "program": "VASP 6.6.1, with our DFT code for the band gap and the permittivities, and pydefect 0.10.1 for the correction"}, "notes": ["Charges from +2 to −4 were calculated, in a supercell of 48 atoms whose images lie 10.7 Å apart. There, at one mean-value k-point, away from Γ, VASP relaxed 43 defect structures with PBEsol, and then, with r²SCAN+rVV10, the best at each charge that the defect held. A relaxation stops, often at its first step in the second functional, once it is predicted to gain under 4 meV more in the first or 8 meV in the second, and that gain is counted. One that runs out of steps may have up to 50 meV left. The size correction (after Kumagai and Oba) uses a static permittivity of 14.6 to 15.7 by axis.", "The remaining notes are on the crystal's structure and ground state.", "r²SCAN+rVV10 puts Cu's and Ag's filled d levels too high, so such a compound's gap is typically 0.6 to 1.1 eV too narrow, and can close."], "caution": "Some of these results are doubtful; see the notes after them.", "structure": {"cell": {"a": 10.713, "c": 6.099}, "sites": [["La", "6c", 0.1281, 0.3565, 0], ["Cu", "2a", 0, 0, 0.4748], ["Si", "2b", "1/3", "2/3", 0.5874], ["Se", "2b", "1/3", "2/3", 0.2191], ["Se", "6c", 0.0899, 0.2516, 0.4855], ["Se", "6c", 0.1079, 0.5837, 0.7292]], "relaxed_in": "r²SCAN+rVV10", "starting_structure": "a calculated one from the Materials Project"}, "values": {"host_band_gap_eV": 2.27, "stable_charges": [2, 0, -2, -4], "further_charges_may_be_stable": true, "transition_levels": [{"charges": "+2/0", "above_valence_band_eV": 0.76, "below_conduction_band_eV": 1.51}, {"charges": "0/-2", "above_valence_band_eV": 1.2, "below_conduction_band_eV": 1.08}, {"charges": "-2/-4", "above_valence_band_eV": 1.65, "below_conduction_band_eV": 0.63}]}, "ground_state": {"method": "r²SCAN+rVV10", "program": "our DFT code", "energy_above_hull_meV_per_atom": 0, "magnetic_order": "none"}, "notes_on_the_results": {"notes": ["VASP then ran HSE06 on eight of the defect's structures and on the perfect cell, with the atoms held. Those are the states that were stable in r²SCAN or might become so, and the hybrid hasn't tested any other charge. The valence-band top is the perfect cell's highest level, moved by r²SCAN's step from its k-point to the true top, and the gap of 2.3 eV is HSE06's by our DFT code.", "As the Fermi level rises through the gap, the defect's charge goes from +2 to 0, then −2, then −4. (+2/0) lies 0.76 eV above the valence-band top and 1.51 eV below the conduction-band bottom. It takes more than one electron at once, but there the charge +1 lies 0.03 eV higher, so near that a negative U isn't shown. (0/−2) lies 1.20 eV above the valence-band top and 1.08 eV below the conduction-band bottom. It takes more than one electron at once (negative U), and there the charge −1 lies 0.23 eV higher. (−2/−4) lies 1.65 eV above the valence-band top and 0.63 eV below the conduction-band bottom. It takes more than one electron at once (negative U), and there the charge −3 lies 0.24 eV higher.", "Counting from the valence-band top, the study from r²SCAN+rVV10's energies, in the same gap, has (+2/+1) at 0.64 eV; (+1/0) at 0.76 eV; (0/−2) at 1.04 eV; (−2/−4) at 1.49 eV. Not all of that study's levels are settled.", "At a charge of −4, its 4 nearest Se (at first 2.25 to 2.29 Å away) move about 0.15 Å outwards. At a charge of −2, one Se atom nearby moves 1.1 Å, and then has 1 Se at 2.42 Å. At a charge of 0, one Se atom nearby moves 1.6 Å towards the site, and then has 2 Se at 2.40 Å. At a charge of +2, one Se atom nearby moves 2.2 Å, into the empty site, and then has 3 Se at 2.35 to 2.42 Å.", "At a charge of −2 or above, the vacancy's holes can bond the anions around it in many ways. So further starting structures brought those anions together, or moved one towards the empty site. The most promising new structures, if any, were also relaxed in r²SCAN+rVV10, and count where it finds them clearly lower. A still lower one isn't ruled out. Much of the conduction-band bottom lies on La, whose 4f levels r²SCAN+rVV10 misplaces, so the defect's levels are less sure than usual.", "At a charge of +2 it has in effect become Se on Si's site beside a vacancy of Se. No barrier to that change was calculated, so a plain vacancy may persist, with other levels. Only the nearest neighbours are listed, so longer bonds may be left out.", "The study in r²SCAN has these doubts, which the hybrid hasn't tested. With the Fermi level at the conduction-band bottom, Cu on Si's site and a distant vacancy of Cu together cost 1.3 eV less, so there this vacancy may turn into such a pair."], "on_the_method": {"known_error": "This sort of defect wasn't checked systematically, but donors' levels deeper than 0.1 eV were 0.3 eV from measured ones on average, and anion vacancies' 0.5 eV."}}, "run_times": {"this_property": ["Our DFT code, r²SCAN single point (24 atoms, 36 k-points): 43 s on 4 vCPUs (AMD EPYC).", "Our DFT code, r²SCAN single point (24 atoms, 96 k-points): 17 s on 16 vCPUs (AMD EPYC).", "Our DFT code, r²SCAN single point with band energies, 2 runs (24 atoms, 36 k-points): 35 s (bands at 37 k-points) and 36 s (bands at 27 k-points) on 16 vCPUs (AMD EPYC).", "Our DFT code, HSE06 single point with band energies (24 atoms, 36 k-points, bands at 3 k-points): 6.8 min on 32 vCPUs (AMD EPYC).", "Our DFT code, r²SCAN single point with band energies (24 atoms, 45 k-points, bands at 4 k-points): 44 s on 4 vCPUs (AMD EPYC).", "Our DFT code, r²SCAN DFPT Γ-point phonons, permittivity and Born charges with their ground state (24 atoms, 45 k-points, further k-points of its own for the field's response): 3.4 min on 16 vCPUs (AMD EPYC).", "pydefect, finite-size charge corrections, 56 runs: 2 to 6 s each on 4 vCPUs (AMD EPYC), summing to 2.6 min.", "Its runs, timed or not, include those on the perfect crystal, and the semilocal search for the defect's structures."]}}